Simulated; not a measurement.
{"series": "A molecule breaks one of a surface atom's bonds (the etchant: HCl; the proton's relay: none; the surface: Ge(111), with one H on each top Ge atom; the site: 1; the bond: to *Ge (a back bond); the atom's bonds to the solid: 3)", "what_changes": "the atom's end groups", "about": "These values are gathered from the members' own records, and the series may have further members that aren't given here. A pair of members is compared in the methods that have both. The methods disagree on it if two put it in opposite orders, each by more than any stated margin, and it's otherwise too close to tell if one is within that margin. Signs are counted likewise. A percentage is null where the mean size is within the margin. Agreement between methods doesn't show that they're right.", "quantities": [{"quantity": "the barrier from the lowest earlier minimum on the surface to the saddle, in eV", "methods_and_checks": ["Plane-wave PAW DFT on slabs in VASP 6.6.1, with no zero-point terms. A learned potential proposed the structures, r²SCAN+rVV10 converged them, and any other method is a single point on those. Where 17 saddles from the same search were set against experiments, mostly for small molecules on silicon and metals, r²SCAN+rVV10's energy from the gas was off by 0.38 eV on average (70% of their mean size), and too low in 16. Against seven measured activation energies of eliminations from silanes, halodisilanes and germanes in the gas, r²SCAN+rVV10 with zero-point terms was off by 0.18 eV on average (8%), and missed our mark on the changes between like reactions (0.28 eV off, or about 100% of their mean size). On those molecules ωB97M-V (7%) and CCSD(T) (5%) met our marks. The highest step of one atom's removal didn't predict the measured activation energies of eight whole etches of Si and SiO₂, and missed our mark. Three of those, all by halogens or their atoms, had a stage for which no path to a stable product was found, and the other five were off by 0.8 eV on average (about 80%). These checks, and any counts of repeated searches, are from calculations in our DFT code, another code. The quickest 26 of 28 steps that were searched afresh in both codes had the same sort of outcome, though in one a search found only a part of the path. Their r²SCAN+rVV10 barriers and other energies differed by a mean 0.018 eV (under 2%), and by at most 0.05 eV but for two reaction energies (0.13 and 0.28 eV), whose searches probably found different products. The other 2 weren't compared. RPBE has no dispersion term, so can put a state that dispersion binds, as it does a large adsorbed molecule, far too high. The methods' agreement is therefore also counted without it. A value “on a cluster” is a hybrid's on the slab, corrected to the named method on a cluster that is cut from it, and so isn't independent of that hybrid's."], "agreement": {"margin": 0.03, "all methods but RPBE and ωB97M-V on a cluster": {"on_each_pair's_order": {"agree": 3, "disagree": 0}}, "all methods": {"on_each_pair's_order": {"agree": 3, "disagree": 0}}, "HSE06-D3(BJ) against r²SCAN+rVV10": {"on_each_pair's_order": {"agree": 3, "disagree": 0}, "mean_difference": 0.16, "mean_absolute_difference_as_percent_of_the_mean_size": 8.6}, "rev-vdW-DF2 against r²SCAN+rVV10": {"on_each_pair's_order": {"agree": 3, "disagree": 0}, "mean_difference": -0.11, "mean_absolute_difference_as_percent_of_the_mean_size": 5.9}, "RPBE against r²SCAN+rVV10": {"on_each_pair's_order": {"agree": 3, "disagree": 0}, "mean_difference": 0.26, "mean_absolute_difference_as_percent_of_the_mean_size": 13.9}, "ωB97M-V on a cluster against r²SCAN+rVV10": {"on_each_pair's_order": {"agree": 3, "disagree": 0}, "mean_difference": 0.293, "mean_absolute_difference_as_percent_of_the_mean_size": 15.7}}}, {"quantity": "the largest rise on the whole way from the reactants to the products, any desorption included, in eV", "methods_and_checks": ["Plane-wave PAW DFT on slabs in VASP 6.6.1, with no zero-point terms. A learned potential proposed the structures, r²SCAN+rVV10 converged them, and any other method is a single point on those. Where 17 saddles from the same search were set against experiments, mostly for small molecules on silicon and metals, r²SCAN+rVV10's energy from the gas was off by 0.38 eV on average (70% of their mean size), and too low in 16. Against seven measured activation energies of eliminations from silanes, halodisilanes and germanes in the gas, r²SCAN+rVV10 with zero-point terms was off by 0.18 eV on average (8%), and missed our mark on the changes between like reactions (0.28 eV off, or about 100% of their mean size). On those molecules ωB97M-V (7%) and CCSD(T) (5%) met our marks. The highest step of one atom's removal didn't predict the measured activation energies of eight whole etches of Si and SiO₂, and missed our mark. Three of those, all by halogens or their atoms, had a stage for which no path to a stable product was found, and the other five were off by 0.8 eV on average (about 80%). These checks, and any counts of repeated searches, are from calculations in our DFT code, another code. The quickest 26 of 28 steps that were searched afresh in both codes had the same sort of outcome, though in one a search found only a part of the path. Their r²SCAN+rVV10 barriers and other energies differed by a mean 0.018 eV (under 2%), and by at most 0.05 eV but for two reaction energies (0.13 and 0.28 eV), whose searches probably found different products. The other 2 weren't compared. RPBE has no dispersion term, so can put a state that dispersion binds, as it does a large adsorbed molecule, far too high. The methods' agreement is therefore also counted without it. A value “on a cluster” is a hybrid's on the slab, corrected to the named method on a cluster that is cut from it, and so isn't independent of that hybrid's."], "agreement": {"margin": 0.03, "all methods but RPBE and ωB97M-V on a cluster": {"on_each_pair's_order": {"agree": 3, "disagree": 0}}, "all methods": {"on_each_pair's_order": {"agree": 2, "disagree": 0, "too_close_to_tell": 1}}, "HSE06-D3(BJ) against r²SCAN+rVV10": {"on_each_pair's_order": {"agree": 3, "disagree": 0}, "mean_difference": 0.16, "mean_absolute_difference_as_percent_of_the_mean_size": 8.6}, "rev-vdW-DF2 against r²SCAN+rVV10": {"on_each_pair's_order": {"agree": 3, "disagree": 0}, "mean_difference": -0.11, "mean_absolute_difference_as_percent_of_the_mean_size": 5.9}, "RPBE against r²SCAN+rVV10": {"on_each_pair's_order": {"agree": 2, "disagree": 0, "too_close_to_tell": 1}, "mean_difference": 0.273, "mean_absolute_difference_as_percent_of_the_mean_size": 14.6}, "ωB97M-V on a cluster against r²SCAN+rVV10": {"on_each_pair's_order": {"agree": 3, "disagree": 0}, "mean_difference": 0.293, "mean_absolute_difference_as_percent_of_the_mean_size": 15.7}}}, {"quantity": "the saddle's energy from the gas, in eV", "methods_and_checks": ["Plane-wave PAW DFT on slabs in VASP 6.6.1, with no zero-point terms. A learned potential proposed the structures, r²SCAN+rVV10 converged them, and any other method is a single point on those. Where 17 saddles from the same search were set against experiments, mostly for small molecules on silicon and metals, r²SCAN+rVV10's energy from the gas was off by 0.38 eV on average (70% of their mean size), and too low in 16. Against seven measured activation energies of eliminations from silanes, halodisilanes and germanes in the gas, r²SCAN+rVV10 with zero-point terms was off by 0.18 eV on average (8%), and missed our mark on the changes between like reactions (0.28 eV off, or about 100% of their mean size). On those molecules ωB97M-V (7%) and CCSD(T) (5%) met our marks. The highest step of one atom's removal didn't predict the measured activation energies of eight whole etches of Si and SiO₂, and missed our mark. Three of those, all by halogens or their atoms, had a stage for which no path to a stable product was found, and the other five were off by 0.8 eV on average (about 80%). These checks, and any counts of repeated searches, are from calculations in our DFT code, another code. The quickest 26 of 28 steps that were searched afresh in both codes had the same sort of outcome, though in one a search found only a part of the path. Their r²SCAN+rVV10 barriers and other energies differed by a mean 0.018 eV (under 2%), and by at most 0.05 eV but for two reaction energies (0.13 and 0.28 eV), whose searches probably found different products. The other 2 weren't compared. RPBE has no dispersion term, so can put a state that dispersion binds, as it does a large adsorbed molecule, far too high. The methods' agreement is therefore also counted without it. A value “on a cluster” is a hybrid's on the slab, corrected to the named method on a cluster that is cut from it, and so isn't independent of that hybrid's."], "agreement": {"margin": 0.03, "all methods but RPBE and ωB97M-V on a cluster": {"on_each_pair's_order": {"agree": 3, "disagree": 0}}, "all methods": {"on_each_pair's_order": {"agree": 2, "disagree": 1}}, "HSE06-D3(BJ) against r²SCAN+rVV10": {"on_each_pair's_order": {"agree": 3, "disagree": 0}, "mean_difference": 0.127, "mean_absolute_difference_as_percent_of_the_mean_size": 7.8}, "rev-vdW-DF2 against r²SCAN+rVV10": {"on_each_pair's_order": {"agree": 3, "disagree": 0}, "mean_difference": -0.11, "mean_absolute_difference_as_percent_of_the_mean_size": 6.7}, "RPBE against r²SCAN+rVV10": {"on_each_pair's_order": {"agree": 3, "disagree": 0}, "mean_difference": 0.477, "mean_absolute_difference_as_percent_of_the_mean_size": 29.2}, "ωB97M-V on a cluster against r²SCAN+rVV10": {"on_each_pair's_order": {"agree": 2, "disagree": 1}, "mean_difference": 0.3, "mean_absolute_difference_as_percent_of_the_mean_size": 18.4}}}, {"quantity": "the adsorption energy, in eV", "methods_and_checks": ["Plane-wave PAW DFT on slabs in VASP 6.6.1, with no zero-point terms. A learned potential proposed the structures, r²SCAN+rVV10 converged them, and any other method is a single point on those. Where 17 saddles from the same search were set against experiments, mostly for small molecules on silicon and metals, r²SCAN+rVV10's energy from the gas was off by 0.38 eV on average (70% of their mean size), and too low in 16. Against seven measured activation energies of eliminations from silanes, halodisilanes and germanes in the gas, r²SCAN+rVV10 with zero-point terms was off by 0.18 eV on average (8%), and missed our mark on the changes between like reactions (0.28 eV off, or about 100% of their mean size). On those molecules ωB97M-V (7%) and CCSD(T) (5%) met our marks. The highest step of one atom's removal didn't predict the measured activation energies of eight whole etches of Si and SiO₂, and missed our mark. Three of those, all by halogens or their atoms, had a stage for which no path to a stable product was found, and the other five were off by 0.8 eV on average (about 80%). These checks, and any counts of repeated searches, are from calculations in our DFT code, another code. The quickest 26 of 28 steps that were searched afresh in both codes had the same sort of outcome, though in one a search found only a part of the path. Their r²SCAN+rVV10 barriers and other energies differed by a mean 0.018 eV (under 2%), and by at most 0.05 eV but for two reaction energies (0.13 and 0.28 eV), whose searches probably found different products. The other 2 weren't compared. RPBE has no dispersion term, so can put a state that dispersion binds, as it does a large adsorbed molecule, far too high. The methods' agreement is therefore also counted without it. A value “on a cluster” is a hybrid's on the slab, corrected to the named method on a cluster that is cut from it, and so isn't independent of that hybrid's."], "agreement": {"margin": 0.03, "all methods but RPBE and ωB97M-V on a cluster": {"on_each_pair's_order": {"agree": 3, "disagree": 0}}, "all methods": {"on_each_pair's_order": {"agree": 3, "disagree": 0}}, "HSE06-D3(BJ) against r²SCAN+rVV10": {"on_each_pair's_order": {"agree": 3, "disagree": 0}, "mean_difference": -0.0367, "mean_absolute_difference_as_percent_of_the_mean_size": 15.9}, "rev-vdW-DF2 against r²SCAN+rVV10": {"on_each_pair's_order": {"agree": 3, "disagree": 0}, "mean_difference": 0.0, "mean_absolute_difference_as_percent_of_the_mean_size": 2.9}, "RPBE against r²SCAN+rVV10": {"on_each_pair's_order": {"agree": 3, "disagree": 0}, "mean_difference": 0.21, "mean_absolute_difference_as_percent_of_the_mean_size": 91.3}, "ωB97M-V on a cluster against r²SCAN+rVV10": {"on_each_pair's_order": {"agree": 3, "disagree": 0}, "mean_difference": 0.01, "mean_absolute_difference_as_percent_of_the_mean_size": 4.3}}}, {"quantity": "the reaction energy, in eV"}]}